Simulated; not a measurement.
{"formula": "YAu2Ga2", "space_group": "I4/mmm", "property": "plasma frequency and Fermi velocity", "method": {"name": "r²SCAN", "program": "The DFT code and BoltzTraP2 26.3.1", "known_error": "In our tests on 28 metals, its plasma frequencies missed the measured ones by 13% in the median and were mostly too high, most of all in the magnets Fe and FeSn, at 1.7 and 2.6 times the measured."}, "notes": ["BoltzTraP2 interpolated the bands from 180 irreducible k-points. The sums over the Fermi surface are at 300 K, without spin–orbit coupling. The plasma frequency is Drude's, unscreened. All electrons are taken to have one mean free path λ, which isn't calculated. Correlations that make electrons heavier are left out."], "values": {"plasma_frequency_eV": 6.07, "rms_fermi_velocity_1e5_m_per_s": 8.27, "resistivity_times_mean_free_path_1e-16_ohm_m2": 12.0, "lowest_plasma_frequency_eV": 5.78, "highest_plasma_frequency_eV": 6.61, "resistivity_times_mean_free_path_along_best_axis_1e-16_ohm_m2": 10.3, "resistivity_times_mean_free_path_along_worst_axis_1e-16_ohm_m2": 13.0}, "structure": {"cell": {"a": 4.39, "c": 10.156}, "sites": [["Y", "2a", 0, 0, 0], ["Au", "4d", 0, 0.5, 0.25], ["Ga", "4e", 0, 0, 0.3819]], "relaxed_in": "r²SCAN", "starting_structure": "a calculated one from the Open Quantum Materials Database"}, "ground_state": {"method": "r²SCAN", "program": "dft", "energy_above_hull_meV_per_atom": 29, "magnetic_order": "none"}, "notes_on_the_results": {"notes": ["The plasma frequency is 5.78 eV in the ab plane and 6.61 along c, with a root mean square of 6.07. On their own k-mesh, these sums have 0.40 states per eV and atom at the Fermi level.", "The resistivity times λ is 13.0 × 10⁻¹⁶ Ω m² in the ab plane and 10.3 along c, with a harmonic mean of 12.0.", "The remaining notes are on the crystal's structure and ground state.", "The crystal lies 29 meV per atom above another structure of this formula, one from OQMD in space group P4/nmm."]}, "run_times": {"this_property": ["r²SCAN single point with band energies, 3 runs (5 atoms, 512 k-points): from 17 s (bands at 89 k-points) to 31 s (bands at 320 k-points) on 4 vCPUs (Intel Xeon), summing to 65 s.", "BoltzTraP2, band interpolation and Boltzmann transport, 2 runs (5 atoms, 4 bands): 10 s (89 irreducible k-points) and 10 s (180 irreducible k-points) on 4 vCPUs (AMD EPYC).", "Together these used 5.7 vCPU-minutes."]}}